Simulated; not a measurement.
{"formula": "BaSrSi", "space_group": "Pnma", "property": "dielectric response", "method": {"name": "r²SCAN perturbation theory, at 0 K", "program": "dft", "known_error": "In our tests against measurements, in r²SCAN, electronic permittivities of main-group and closed-shell compounds were typically 4% too high (65 crystals), and static ones from 20 to 40 were 16% off (20, mostly measured at room temperature)."}, "notes": ["In our tests on crystals that have gaps under 1.5 eV and no Pb or Bi, the electronic permittivity was up to 40% off.", "The indices and the reflectance, at normal incidence, hold well below the gap and above the vibrations, and the polarisability is by Clausius and Mossotti's relation. A single permittivity is a mean over directions, and the single index and the reflectance follow from the mean electronic permittivity. The principal indices are listed lowest first, and the birefringence is their spread.", "Tensors have x along a and y in the plane of a and b, and a Born tensor is that of the atom at its site's listed position, with a row for each direction of the field.", "The listed frequencies are harmonic, at Γ and transverse, with each degenerate set given once. Stability away from Γ wasn't calculated."], "caution": "Some of these results are doubtful; see the notes after them.", "values": {"static_permittivity": 26.9, "electronic_permittivity": 14.3, "ionic_permittivity": 12.7, "refractive_index": 3.78, "principal_refractive_indices": [3.693, 3.815, 3.821], "birefringence": 0.128, "reflectance_below_the_gap": 0.338, "electronic_polarisability_Å3_per_formula_unit": 21.2, "static_permittivity_tensor": [[28.8, 0, 0], [0, 26.9, 0], [0, 0, 25.1]], "electronic_permittivity_tensor": [[14.6, 0, 0], [0, 13.6, 0], [0, 0, 14.6]], "born_charges_e": [{"site": "Ba", "mean": 1.7, "tensor": [[1.87, 0, -0.26], [0, 1.51, 0], [-0.13, 0, 1.72]]}, {"site": "Sr", "mean": 2.26, "tensor": [[2.09, 0, -0.06], [0, 2.49, 0], [-0.02, 0, 2.19]]}, {"site": "Si", "mean": -3.96, "tensor": [[-3.95, 0, 0.12], [0, -4.0, 0], [-0.16, 0, -3.91]]}], "infrared_active_frequencies_cm-1": [48, 56, 82, 93, 100, 105, 117, 160, 166, 170, 192, 225], "permittivity_that_each_adds": [0.73, 0.77, 0.47, 1.19, 0.25, 0.03, 0.09, 3.47, 3.22, 0.26, 2.18, 0.02], "other_optical_frequencies_cm-1": [42, 53, 61, 61, 65, 69, 76, 77, 86, 88, 102, 103, 110, 114, 172, 174, 176, 179, 195, 200, 222], "highest_polar_longitudinal_frequency_cm-1": 235}, "structure": {"cell": {"a": 8.121, "b": 5.326, "c": 10.083}, "sites": [["Ba", "4c", 0.1496, 0.25, 0.0822], ["Sr", "4c", 0.0128, 0.25, 0.6653], ["Si", "4c", 0.2355, 0.25, 0.4001]], "relaxed_in": "r²SCAN", "starting_structure": "a calculated one from the Alexandria database"}, "ground_state": {"method": "r²SCAN", "program": "dft", "energy_above_hull_meV_per_atom": 62, "magnetic_order": "none"}, "notes_on_the_results": {"notes": ["The k-mesh may be coarse for the vibrations. It wasn't refined further, since a small error in their forces would change the static permittivity by under 4%.", "The least direct gap is only 0.71 eV in r²SCAN, whose gaps are usually too narrow, so the electronic permittivity and the figures that grow with it may be too large. In our tests r²SCAN's ε∞ was 7% above measurement in GaAs, but 29% in Cu₂O, whose band edge has d states.", "Of the 12.7 that the ions add to the mean permittivity, 3.47 comes from the vibration at 160 cm⁻¹ (kinetic energy 84% Si), 3.22 from that at 166 cm⁻¹ (86% Si and 13% Ba) and 2.18 from that at 193 cm⁻¹ (89% Si). The lowest vibration that adds 0.1 or more is at 48 cm⁻¹ (67% Ba and 27% Sr), and adds 0.73. The polar vibrations' mean frequency, weighted by what each adds and taken over inverse squares, is 106 cm⁻¹.", "The lowest optical vibration's kinetic energy is 56% Sr, 29% Ba and 15% Si, and the highest one's 95% Si.", "The structure's symmetry forbids piezoelectricity.", "The remaining notes are on the crystal's structure and ground state.", "The crystal lies 62 meV per atom above another structure of this formula, one built by analogy with a form of BaCaSi, in space group Pnma too but with its atoms arranged differently.", "At its size, the gap in r²SCAN is typically 20 to 40% too narrow, by our tests, and can be under half the real one."]}, "run_times": {"this_property": ["r²SCAN DFPT Γ-point phonons, permittivity and Born charges with their ground state (12 atoms, 90 k-points, further k-points of its own for the field's response): 3.0 min on 16 vCPUs (Intel Xeon)."]}}